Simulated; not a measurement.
{"formula": "NiCO3", "space_group": "Pnma", "property": "relaxed structure and formation energy", "method": {"name": "r²SCAN+U (U = 2.4 eV on Ni)", "program": "dft", "known_error": "On oxides and halides with a U in our tests, it missed measured formation enthalpies by 0.03 eV per atom and volumes by 1% on average. Its competing phases and elements may have used any of our builds. Put on one zero, their energies agreed within 0.13 meV per atom in nine of ten, but about one magnetic run in fifty ended in another state."}, "notes": ["A learned potential took the relaxation's first steps, and DFT finished it. No distortion of lower symmetry was looked for, except any that an order of spins or orbitals brings, so the crystal may be unstable against one.", "The hull is built from a list of measured and predicted phases of these elements, in the same method. Most of those were relaxed by a learned potential and then loosely by DFT, which in a few left the potential's cell as it was.", "The energies of the metals with a U, and of O₂, F₂ and Cl₂, each have a shift that is fitted to measured formation enthalpies.", "A label such as O1 counts that element's sites, in the structure's order.", "The formation energy is relative to Ni's fitted energy, graphite and O₂'s fitted energy.", "In our tests on oxides of divalent Mn or Ni, the gap in r²SCAN with a U was mostly too narrow, by up to 1.8 eV.", "r²SCAN+U can choose the wrong magnetic order, or give one to a crystal that really has none."], "values": {"formation_energy_eV_per_atom": -1.45, "energy_above_hull_meV_per_atom": 56, "band_gap_eV": 3.71, "gap_is_direct": false, "least_direct_gap_eV": 3.74, "density_g_per_cm3": 4.22, "volume_Å3_per_atom": 9.35, "magnetic_order": "antiferromagnetic", "kind_of_order_is_decided_in_this_method": true, "net_moment_μB_per_formula_unit": 0.0, "dimensions_of_bonding": 3, "is_polar": false, "nearest_neighbours_Å": {"C–O": 1.28, "Ni–O": 2.05}, "neighbours": {"Ni": "6 O (2 at 2.05, 2 at 2.07 and 2 at 2.11 Å) [NiO₆ octahedron, angles 84 to 96°]", "C": "3 O (1 at 1.28 and 2 at 1.29 Å)", "O1": "1 C at 1.28 Å and 2 Ni at 2.11 Å", "O2": "1 C at 1.29 Å and 2 Ni at 2.05 and 2.07 Å"}, "shortest_distances_of_other_pairs_Å": {"Ni–Ni": 3.63}, "lowest_mixture_of_other_formulas": [{"formula": "CO2", "space_group": "Pa-3", "share_of_atoms": 0.6, "formation_energy_eV_per_atom": -1.463, "structure_is_from": "the Materials Project"}, {"formula": "NiO", "space_group": "Fm-3m", "share_of_atoms": 0.4, "formation_energy_eV_per_atom": -1.234, "structure_is_from": "the Materials Project"}], "energy_above_that_mixture_meV_per_atom": -78}, "measured": ["Measured on NiCO3 (R-3c): density 4.39 g/cm³ (anhydrous).", "Measured on NiCO3 (calcite type, R-3c): density 4.3886 g/cm³ (299 K, X-ray).", "Measured on NiCO3 (calcite type, R-3c): density 4.39 g/cm³.", "Measured on NiCO3 (R-3c): formation enthalpy -664 kJ/mol (298 K).", "Measured on NiCO3 (R-3c): formation enthalpy -694.5 kJ/mol (298.15 K).", "Measured on NiCO3 (R-3c): formation enthalpy -713.5 kJ/mol (powder, 298.15 K, thermodynamic analysis of solubility measurements).", "Measured on NiCO3 (R-3c): volume 8.98 Å³/atom (diffraction).", "Measured on NiCO3 (R-3c): volume 9.05 Å³/atom (diffraction)."], "structure": {"cell": {"a": 5.804, "b": 7.394, "c": 4.357}, "sites": [["Ni", "4a", 0, 0, 0], ["C", "4c", 0.1335, 0.25, 0.4972], ["O", "4c", 0.0512, 0.25, 0.2249], ["O", "8d", 0.1808, 0.0995, 0.6317]], "relaxed_in": "r²SCAN+U (U = 2.4 eV on Ni)", "before_relaxation": {"source": "a calculated one from the Open Quantum Materials Database", "space_group": "Pnma", "cell": {"a": 5.693, "b": 7.358, "c": 4.376}, "sites": [["Ni", "4a", 0, 0, 0], ["C", "4c", 0.1311, 0.25, 0.4972], ["O", "4c", 0.0514, 0.25, 0.2216], ["O", "8d", 0.1782, 0.0979, 0.6333]]}}, "notes_on_the_results": {"notes": ["Through its 6 O, Ni shares corners with 6 Ni (Ni–O–Ni 122 to 123°) and 6 C. Through its 3 O, C shares corners with 6 Ni.", "The crystal lies 56 meV per atom above another structure of this formula, a measured one (COD 9007712) in space group R-3c. That structure has a formation energy of −1.506 eV per atom and 9.0 Å³ per atom, and is listed with 10 atoms in its primitive cell. On its own mesh of k-points, that structure's gap is 4.1 eV in r²SCAN+U (a full calculation may find another magnetic order, and a gap that differs by about 1 eV).", "Occupations of the d shells' natural orbitals, out of 1 for each spin, with U = 2.4 eV on Ni: Ni, majority 1.00 × 3, 0.99 × 2 and minority 1.00 × 3, 0.13, 0.12.", "The band gap is indirect, from the zone-boundary point k = (0.5, 0, 0.5) to a point near k = (0.2, 0.42, 0.29). The least direct gap lies at the zone-boundary point k = (0.5, 0, 0.5). Here k is in the reciprocal axes of the conventional cell."]}, "run_times": {"relaxation_and_ground_state": ["The learned potential PET-OMat, first guess at the structure, which DFT may not use (20 atoms): 15 s on 4 vCPUs (Intel Xeon).", "r²SCAN+U single point, 16 runs: from 8 s (20 atoms, 48 k-points, light settings) to 27 s (40 atoms, 24 k-points, spin-polarised, light settings) on 4 vCPUs (AMD EPYC), summing to 4.5 min.", "r²SCAN+U single point, 9 runs (spin-polarised): from 6 s (20 atoms, 48 k-points, light settings) to 13 s (20 atoms, 200 k-points) on 16 vCPUs (AMD EPYC), summing to 1.7 min.", "r²SCAN+U relaxation (20 atoms, 48 k-points, spin-polarised, 6 steps): 11 s on 16 vCPUs (AMD EPYC).", "r²SCAN+U single point with band energies, 2 runs (20 atoms, 200 k-points, spin-polarised): 17 s (bands at 41 k-points) and 25 s (bands at 119 k-points) on 16 vCPUs (AMD EPYC).", "Together these used 60 vCPU-minutes."]}}